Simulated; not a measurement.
{"formula": "Mn3Ni", "space_group": "I4/mmm", "property": "magnetic ground state among collinear orders", "method": {"name": "r²SCAN", "program": "dft", "known_error": "On metals of V to Ni other than oxides and halides in our tests, it told rightly whether a magnet has a net moment or is an antiferromagnet in 82 of 96, made strong magnets' net moments 14% too large on average, and gave moments to 13 of 22 that have no magnetic order. Its competing phases and elements may have used any of our builds. Put on one zero, their energies agreed within 0.13 meV per atom in nine of ten, but about one magnetic run in fifty ended in another state."}, "notes": ["The moments are spins alone, and a site's is that within a sphere whose radius is about 0.4 of its atom's shortest bond.", "A label such as Mn1 counts that element's sites, in the structure's order.", "The polarisation is averaged over about 0.1 eV.", "Moments that are too large can reverse the polarisation's sign, as they do in iron.", "In our tests r²SCAN made most magnetic metals' net moments too large, a few by over half. A weak moment can be several times too large, and even a large one may not be real.", "r²SCAN's large moments on Mn made several metals' volumes over 5% too large in our tests."], "caution": "Some of these results are doubtful; see the notes after them.", "structure": {"cell": {"a": 4.172, "c": 12.263}, "sites": [["Mn", "4c", 0, 0.5, 0], ["Mn", "4d", 0, 0.5, 0.25], ["Mn", "4e", 0, 0, 0.1296], ["Ni", "4e", 0, 0, 0.3766]], "relaxed_in": "r²SCAN", "starting_structure": "a calculated one from the Alexandria database"}, "values": {"magnetic_order": "ferrimagnetic", "kind_of_order_is_decided_in_this_method": true, "net_moment_μB_per_formula_unit": 4.7, "magnetisation_T": 1.03, "site_moments_μB": {"Mn1": 3.75, "Mn2": 3.69, "Mn3": -3.6, "Ni": 0.83}, "spin_polarisation_at_fermi_level_percent": 3, "list_of_orders": [{"order": "the ground state's order (spins opposed in all of the Mn1–Mn3 pairs at 2.62 Å, all of the Mn2–Mn3 pairs at 2.63 Å and none of the Mn1–Mn1 pairs at 3.01 Å)", "energy_meV_per_magnetic_atom": -100}, {"order": "spins opposed in half of the Mn1–Mn3 pairs at 2.62 Å, all of the Mn2–Mn3 pairs at 2.63 Å and all of the Mn1–Mn1 pairs at 3.01 Å", "energy_meV_per_magnetic_atom": -49}, {"order": "spins opposed in half of the Mn1–Mn3 pairs at 2.62 Å, half of the Mn2–Mn3 pairs at 2.63 Å and none of the Mn1–Mn1 pairs at 3.01 Å", "energy_meV_per_magnetic_atom": -36}, {"order": "parallel spins", "energy_meV_per_magnetic_atom": 0}]}, "ground_state": {"method": "r²SCAN", "program": "dft", "energy_above_hull_meV_per_atom": 43}, "notes_on_the_results": {"notes": ["By their coarse meshes of k-points, the list's energies can be several meV off.", "The crystal's relaxation moved far from the starting structure.", "Another structure of this formula, one built by analogy with a form of Mn₃Fe, in space group P4/mmm, lies 36 meV per atom below the crystal.", "Spins are opposed in all of the Mn2–Mn3 pairs at 2.56 Å and in none of the Mn1–Ni pairs at 2.58 Å.", "This is the lowest state found from 28 collinear starts. The list's distances and energies, per Mn or Ni atom, are from rougher runs with fewer k-points, on the structure relaxed from parallel spins. With the two compared states relaxed and with the full k-points, this state lies 115 meV per Mn or Ni atom below parallel spins. The list leaves out further states, from −35 up."]}}